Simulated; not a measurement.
{"formula": "Sr2PdPtGa4", "space_group": "Amm2", "property": "orbital make-up of the electronic states", "method": {"name": "r²SCAN, with Löwdin's projections of the states", "program": "our DFT code", "known_error": "In our tests on 61 crystals, our DFT code and VASP agreed within 0.05 eV on a centre and 1 point on a share nine times in ten, but another choice of orbitals often changes a share by 10 to 60% of itself, and typically moves a centre by 0.1 eV, or by 0.3 for an early metal's d and 0.7 for a metal's p."}, "notes": ["Our DFT code projects the states on free atoms' orbitals, made orthogonal by Löwdin's method, and our own script averages over energy, so counts and shares are approximate.", "A shell's centre is the mean energy of the middle 80% of its filled states, over all its element's atoms, and its marks are the means around their 10% and 90% points. Its count includes its share of the bonds, so a formally empty shell has one too.", "Energies are from the Fermi level, and states are counted down to −12 eV, or −17 for Ga 4s and Ga 4p. A shell may have gaps between its marks, so its centre is a mean and needn't be a level. Weight in a distant band can pull a mark far out, and the centre too.", "Densities of states are of both spins, and are converged to about 5%, except beside narrow peaks and in dips. Those at the Fermi level are averaged over about 0.1 eV, so beside a steep edge they take in its tail.", "The rest of the states lies in shells that aren't named, such as most elements' outer s, or in no orbital, as between the atoms. Most metals' empty p shells aren't projected on, so their neighbours' counts and shares take in part of that weight.", "The empty d shell of Sr is projected on for the shares, and not for the counts.", "The d shell of Sr is wide enough to take in part of the neighbours' states, so its weight at the Fermi level can be too high.", "These states are calculated without spin–orbit coupling, which would split Pt 5d."], "values": {"filled_shells": {"Pd 4d": {"electrons_per_atom": 9.3, "centre_eV": -3.59, "lower_mark_eV": -5.0, "upper_mark_eV": -2.3}, "Pt 5d": {"electrons_per_atom": 9.0, "centre_eV": -3.68, "lower_mark_eV": -5.3, "upper_mark_eV": -2.1}, "Ga 4s": {"electrons_per_atom": 1.3, "centre_eV": -6.25, "lower_mark_eV": -9.0, "upper_mark_eV": -1.6}, "Ga 4p": {"electrons_per_atom": 2.3, "centre_eV": -2.77, "lower_mark_eV": -6.9, "upper_mark_eV": -0.4}}, "states_at_the_fermi_level_per_eV_per_atom": 0.44, "mean_states_per_eV_per_atom_in_ranges_from_the_fermi_level": {"−1.5 to 0 eV": 0.45, "−0.3 to 0 eV": 0.43, "0 to 0.3 eV": 0.42, "0 to 1.5 eV": 0.35}, "shares_at_the_fermi_level_percent": {"Ga 4p": 52, "Sr 4d": 22, "Pt 5d": 7, "Ga 4s": 7, "Pd 4d": 5, "the rest": 7}, "states_at_the_fermi_level_per_eV_per_atom_of_its_element": {"Sr 4d": 0.39, "Pd 4d": 0.18, "Pt 5d": 0.24, "Ga 4s": 0.059, "Ga 4p": 0.46}}, "structure": {"cell": {"a": 7.359, "b": 4.21, "c": 11.228}, "sites": [["Sr", "2a", 0, 0, 0], ["Sr", "2b", 0.5, 0, 0.1071], ["Pd", "2a", 0, 0, 0.2726], ["Pt", "2b", 0.5, 0, 0.8332], ["Ga", "4c", 0.1921, 0, 0.7226], ["Ga", "4c", 0.3082, 0, 0.3826]], "relaxed_in": "r²SCAN", "starting_structure": "a calculated one from the Open Quantum Materials Database"}, "ground_state": {"method": "r²SCAN", "program": "our DFT code", "energy_above_hull_meV_per_atom": 37, "magnetic_order": "none"}, "notes_on_the_results": {"notes": ["Within 1.5 eV of the Fermi level the density of states, per eV and atom and averaged over about 0.1 eV, is highest (0.57) at −1.00 eV. It stays above half of that from −2.33 to +1.28 eV, which reaches beyond those 1.5 eV. Within 1.5 eV of the Fermi level it is lowest (0.28) at +1.35 eV."]}, "run_times": {"this_property": ["Our DFT code, r²SCAN single point with density of states, 2 runs (8 atoms, 405 k-points, 2,601-point k-mesh for the density of states): 53 s each on 16 vCPUs (AMD EPYC).", "Of these, the runs added for the analysis of the shells (methods run: r²SCAN) used 14 vCPU-minutes.", "Of these, the runs added for the analysis of the Fermi level (methods run: r²SCAN) used 14 vCPU-minutes.", "A calculation may also rest on runs that weren't added for it."]}}